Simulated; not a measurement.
{"formula": "Cu2MoO4", "space_group": "Fddd", "property": "point defect", "of": {"defect": "Ta on Mo's site"}, "method": {"name": "r²SCAN supercell at one k-point, searched from several starting structures in PBEsol, relaxed in VASP, given its energies by single points in our DFT code, corrected for its size, and set against HSE06's band edges", "program": "VASP 6.6.1 for the supercells' structures, with our DFT code for their energies, our DFT code for the band edges and the permittivity, and pydefect 0.10.1 for the correction", "known_error": "Twenty-four acceptors' levels were 0.26 eV from measured ones on average, and mostly too deep; formation energies were 0.5 eV off for Schottky and Frenkel pairs, nearly all in halides, and a like calculation of neutral oxygen vacancies was 0.8 eV off. All those tests but the oxygen vacancies' had VASP's energies for the supercells, and not our DFT code's. The cells weren't relaxed again in our DFT code, which would usually change the energies only slightly."}, "notes": ["Charges from +1 to −1 were calculated, in a supercell of 70 atoms whose images lie 9.9 Å apart. There, at one mean-value k-point, away from Γ, VASP relaxed nine defect structures with PBEsol, and then, with r²SCAN, the best at each charge that the defect held. A relaxation stops, often at its first step in the second functional, once it is predicted to gain under 4 meV more in the first or 8 meV in the second, and that gain is counted. One that runs out of steps may have up to 50 meV left. The size correction (after Kumagai and Oba) uses a static permittivity of 7.4 to 9.7 by axis.", "Where Ta has a partly filled d or f shell, its levels are less sure, since r²SCAN misplaces such a shell.", "Spin–orbit coupling is left out, though it is strong in the 5d shell of Ta, so any level or spin that involves that shell is less sure.", "The remaining notes are on the crystal's structure and ground state.", "r²SCAN binds monovalent Cu in oxides too weakly against divalent Cu and the metal, by about 0.1 eV for each Cu atom in our test against measurement. So it makes Cu₂O unstable against CuO and Cu, though the real one is stable.", "r²SCAN puts Cu's and Ag's filled d levels too high, so such a compound's gap is typically 0.8 to 1.5 eV too narrow, and can close."], "caution": "Some of these results are doubtful; see the notes after them.", "structure": {"origin_choice": 2, "cell": {"a": 8.917, "b": 9.26, "c": 9.949}, "sites": [["Cu", "16g", 0.125, 0.125, 0.4927], ["Mo", "8a", 0.125, 0.125, 0.125], ["O", "32h", -0.0133, 0.267, 0.4833]], "relaxed_in": "r²SCAN", "starting_structure": "a calculated one from the Open Quantum Materials Database"}, "values": {"host_band_gap_eV": 2.54, "stable_charges": [0, -1], "transition_levels": [{"charges": "0/-1", "above_valence_band_eV": 0.1, "below_conduction_band_eV": 2.44, "kind": "probably a shallow acceptor"}], "formation_energy_with_fermi_level_at_valence_band_top_eV": {"0": 2.17, "-1": 2.27}, "formation_energy_with_fermi_level_in_mid_gap_eV": 1.0, "growth_for_these_energies": {"favours_the_defect": "most", "chemical_potentials_from_elements_at_0_K_eV": {"Ta": -7.01, "Mo": -3.73}, "in_equilibrium_with": ["the phases into which the crystal would decompose, in its place", "elemental Cu", "solid CuMoO₄ from the Materials Project", "solid CuO from the Materials Project", "solid Ta₁₂MoO₃₃ from the Materials Project"]}, "unpaired_electrons": {"0": 1, "-1": 0}}, "ground_state": {"method": "r²SCAN", "program": "our DFT code", "energy_above_hull_meV_per_atom": 52, "magnetic_order": "none"}, "notes_on_the_results": {"notes": ["Aligned by the mean electrostatic potential, HSE06's valence-band top lies 0.66 eV below r²SCAN's, and its conduction-band bottom 0.26 eV above r²SCAN's, whose gap is 1.62 eV with the supercell's settings. Unless it is said below, a deep level stays put while those edges move, so its depth changes by that edge's shift.", "The formation energies and levels are from single points in our DFT code with r²SCAN, at the same k-point, on the structures that VASP relaxed: the perfect cell's and the defect's at charges of +1, 0 and −1. The elements' energies are our DFT code's too, as the chemical potentials are. The structures, the spins and the orbitals that decide which states count are VASP's. So are r²SCAN's own gap and band edges above.", "At a charge of 0 the hole has a wide orbital made of the band's own states, so that hole's energy is counted from the valence-band top, and moves with it from r²SCAN to HSE06.", "At a charge of −1, it has 4 O at 1.85 Å, where Mo had 4 O at 1.78 Å. At a charge of 0, with one unpaired electron and 37% of the atoms' spin on two Cu, it has 4 O at 1.82 to 1.89 Å, where Mo had 4 O at 1.78 Å.", "These energies put the crystal 52 meV per atom above its competing phases of other formulas, so it is taken as level with them, which narrows the chemical potentials' range or fixes them.", "With the Fermi level at the valence-band top, the formation energy is 2.54 eV at a charge of +1. By these runs that charge is never stable, and in a larger cell the defect may not keep it.", "O₂ is taken as no richer than at 1000 K and 1 bar, and all else is at 0 K. With the Fermi level less than 0.27 eV below the conduction-band bottom its energy is below zero, so it would form until it had pushed the Fermi level back. No growth is in equilibrium with so unstable a crystal. Its own atoms' chemical potentials are on average 0.05 eV higher than those that are used, and one element's may be many times that, which would shift the formation energies, but not the levels.", "The level (0/−1) is probably shallow, since nearly all of its depth is the correction for the cell's size. Only the nearest neighbours are listed, so longer bonds may be left out. In such a compound of Mo, HSE06's gap may be too wide as well as too narrow, and the levels' depths err with it. The edges' error also passes into the formation energies of charged states, and of those with a shallow or localised carrier.", "The remaining notes are on the crystal's structure and ground state.", "The crystal's relaxation moved far from the starting structure."]}, "run_times": {"this_property": ["Our DFT code, r²SCAN single point, 5 runs: from 17 s (14 atoms, 4×4×4 k-mesh) to 2.5 min (70 atoms, 1 k-point, spin-polarised) on 4 vCPUs (Intel Xeon), summing to 5.8 min.", "Our DFT code, HSE06 single point with band energies (14 atoms, 4×4×4 k-mesh, bands at 2 k-points): 68 s on 16 vCPUs (AMD EPYC).", "Our DFT code, r²SCAN single point with band energies (14 atoms, 5×5×5 k-mesh, bands at 4 k-points): 36 s on 4 vCPUs (AMD EPYC 7R43).", "Our DFT code, r²SCAN DFPT Γ-point phonons, permittivity and Born charges with their ground state (14 atoms, 75 k-points, further k-points of its own for the field's response): 2.5 min on 4 vCPUs (Intel Xeon 6975P-C).", "pydefect, finite-size charge corrections, 9 runs: 2 to 3 s each on 4 vCPUs, summing to 23 s.", "Its runs, timed or not, include those on the perfect crystal, and any on an element, but not those behind its hull of competing phases."]}}